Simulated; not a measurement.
{"formula": "CaIr2Zn4", "space_group": "I4/mmm", "property": "relaxed structure and formation energy", "method": {"name": "r²SCAN", "program": "dft", "known_error": "On alloys and other crystals with few anions or none in our tests, it missed measured formation enthalpies by 0.05 eV per atom and volumes by 1.5% on average. Its competing phases and elements may have used any of our builds. Put on one zero, their energies agreed within 0.13 meV per atom in nine of ten, but about one magnetic run in fifty ended in another state."}, "notes": ["A learned potential took the relaxation's first steps, and DFT finished it. No distortion of lower symmetry was looked for, except any that an order of spins or orbitals brings, so the crystal may be unstable against one.", "The values with spin–orbit coupling rest on a further run, with no atom moved. All the others leave it out.", "The hull is built from a list of measured and predicted phases of these elements, in the same method. Most of those were relaxed by a learned potential and then loosely by DFT, which in a few left the potential's cell as it was.", "In our tests the cohesive energies of 22 transition metals missed by 0.4 eV per atom on average, and a compound carries its elements' errors in proportion.", "The states at the Fermi level are averaged over about 0.1 eV.", "The formation energy is relative to fcc Ca, fcc Ir and hcp Zn.", "Our list of phases has no other structure of this formula, so none was compared."], "structure": {"cell": {"a": 6.336, "c": 5.446}, "sites": [["Ca", "2a", 0, 0, 0], ["Ir", "4d", 0, 0.5, 0.25], ["Zn", "8h", 0.3051, 0.3051, 0]], "relaxed_in": "r²SCAN", "before_relaxation": {"source": "a calculated one from the Alexandria database", "space_group": "I4/mmm", "cell": {"a": 6.415, "c": 5.499}, "sites": [["Ca", "2a", 0, 0, 0], ["Ir", "4d", 0, 0.5, 0.25], ["Zn", "8h", 0.3047, 0.3047, 0]]}}, "values": {"formation_energy_eV_per_atom": -0.337, "energy_above_hull_meV_per_atom": 61, "cohesive_energy_eV_per_atom": 3.51, "band_gap_eV": 0.0, "states_at_fermi_level_per_eV_per_atom": 0.51, "unenhanced_sommerfeld_coefficient_mJ_per_K2_per_mol_of_atoms": 1.19, "density_g_per_cm3": 10.42, "volume_Å3_per_atom": 15.62, "magnetic_order": "none", "formation_energy_with_spin_orbit_eV_per_atom": -0.337, "band_gap_with_spin_orbit_eV": 0.0, "states_at_fermi_level_with_spin_orbit_per_eV_per_atom": 0.58, "dimensions_of_bonding": 3, "is_polar": false, "nearest_neighbours_Å": {"Zn–Zn": 2.47, "Ir–Zn": 2.67, "Ca–Zn": 2.73}, "neighbours": {"Ca": "12 Zn (4 at 2.73 and 8 at 3.24 Å)", "Ir": "8 Zn at 2.67 Å and 2 Ir at 2.72 Å", "Zn": "4 Zn (2 at 2.47 and 2 at 2.90 Å), 4 Ir at 2.67 Å and 3 Ca (1 at 2.73 and 2 at 3.24 Å)"}, "shortest_distances_of_other_pairs_Å": {"Ca–Ir": 3.45}, "lowest_mixture_of_other_formulas": [{"formula": "CaIr2Zn3", "space_group": "P6/mmm", "share_of_atoms": 0.653, "formation_energy_eV_per_atom": -0.429, "structure_is_by_analogy": true}, {"formula": "Ca2Ir3Zn14", "space_group": "R-3m", "share_of_atoms": 0.259, "formation_energy_eV_per_atom": -0.333, "structure_is_from": "our own calculations"}, {"formula": "CaIr4Zn8", "space_group": "I4/mmm", "share_of_atoms": 0.088, "formation_energy_eV_per_atom": -0.36, "structure_is_from": "Alexandria"}], "energy_above_that_mixture_meV_per_atom": 61}, "notes_on_the_results": {"notes": ["No lower state came from starting with parallel or opposed spins."]}, "run_times": {"relaxation_and_ground_state": ["The learned potential PET-MAD, first guess at the structure, which DFT may not use (7 atoms): 8 s on 4 vCPUs (AMD EPYC).", "r²SCAN single point, 12 runs: from 6 s (7 atoms, 288 k-points, light settings) to 20 s (14 atoms, 144 k-points, spin-polarised, light settings) on 4 vCPUs (AMD EPYC), summing to 2.4 min.", "r²SCAN single point (14 atoms, 180 k-points, spin-polarised, light settings): 10 s on 16 vCPUs (AMD EPYC).", "r²SCAN relaxation (7 atoms, 7×7×7 k-mesh, 5 steps): 14 s on 4 vCPUs (AMD EPYC).", "r²SCAN relaxation (7 atoms, 768 k-points, 4 steps): 8 s on 16 vCPUs (AMD EPYC).", "r²SCAN single point with band energies (7 atoms, 360 k-points, bands at 197 k-points): 18 s on 4 vCPUs (AMD EPYC).", "r²SCAN single point with density of states (7 atoms, 192 k-points, 1,536-point k-mesh for the density of states): 16 s on 4 vCPUs (AMD EPYC).", "r²SCAN+SOC single point with density of states (7 atoms, 192 k-points, 1,536-point k-mesh for the density of states): 15 s on 16 vCPUs (AMD EPYC).", "Together these used 22 vCPU-minutes."]}}